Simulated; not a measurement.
{"formula": "Tm2Sn2O7", "space_group": "Fd-3m", "property": "electronic permittivity and Born charges", "method": {"name": "HSE06 perturbation theory, with the ions held, on the structure from r²SCAN", "program": "our DFT code", "known_error": "In our tests of HSE06 on 19 crystals without moments, the electronic permittivity was typically 2% from the measured one, and at worst 35% too low, but no tested crystal had 4f in the core."}, "notes": ["The indices and the reflectance, at normal incidence, hold well below the gap and above the vibrations, and the polarisability is by Clausius and Mossotti's relation.", "Tensors have x along a and y in the plane of a and b, and a Born tensor is that of the atom at its site's listed position, with a row for each direction of the field. An element's sites are numbered in the structure's order.", "The structure's stability wasn't tested in HSE06.", "The values leave out spin–orbit coupling.", "The remaining notes are on the crystal's structure and ground state.", "Tm is calculated as trivalent, with its 4f electrons held in the core, so their moment and levels are left out. Its PAW file is pslibrary's, regenerated with an added f projector that was set by agreement with VASP.", "Tm's empty 4f level may really lie below the conduction band, and narrow the gap.", "The gap in r²SCAN is usually too narrow, unless a real 4f level lies inside it.", "The ground state's values with spin–orbit coupling are our DFT code's without it, plus the changes that VASP finds in r²SCAN, since our DFT code can't add it with our PAW files that hold 4f electrons in the core."], "structure": {"origin_choice": 2, "cell": {"a": 10.298}, "sites": [["Tm", "16c", 0, 0, 0], ["Sn", "16d", 0.5, 0.5, 0.5], ["O", "8a", 0.125, 0.125, 0.125], ["O", "48f", 0.4096, 0.125, 0.125]], "relaxed_in": "r²SCAN", "starting_structure": "a calculated one from the Materials Project"}, "values": {"electronic_permittivity": 3.82, "refractive_index": 1.95, "principal_refractive_indices": [1.955, 1.955, 1.955], "birefringence": 0.0, "reflectance_below_the_gap": 0.104, "electronic_polarisability_Å3_per_formula_unit": 15.8, "electronic_permittivity_tensor": [[3.82, 0, 0], [0, 3.82, 0], [0, 0, 3.82]], "born_charges_e": [{"site": "Tm", "mean": 3.86, "tensor": [[3.86, 0.02, 0.02], [0.02, 3.86, 0.02], [0.02, 0.02, 3.86]]}, {"site": "Sn", "mean": 4.11, "tensor": [[4.11, -0.21, -0.21], [-0.21, 4.11, -0.21], [-0.21, -0.21, 4.11]]}, {"site": "O1", "mean": -2.56}, {"site": "O2", "mean": -2.23, "tensor": [[-2.14, 0, 0], [0, -2.28, -0.32], [0, -0.32, -2.28]]}]}, "ground_state": {"method": "r²SCAN", "program": "our DFT code", "energy_above_hull_meV_per_atom": 0, "magnetic_order_without_4f_moments": "none"}, "run_times": {"this_property": ["Our DFT code, HSE06 single point (22 atoms, 2×2×2 k-mesh): 21 s on 16 vCPUs (AMD EPYC).", "Our DFT code, HSE06 DFPT permittivity and Born charges with their ground state (22 atoms, 2×2×2 k-mesh, 4×4×4 k-mesh for the field's response in a reduced basis, 2×2×2 k-mesh for the exact exchange in that response): 11 min on 16 vCPUs (AMD EPYC).", "Together these used 3.0 vCPU-hours."]}}